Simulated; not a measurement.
{"formula": "AgAuTe4", "space_group": "P2/c", "property": "Bader charges", "method": {"name": "r²SCAN+rVV10, with Bader's analysis of the density", "program": "our DFT code", "known_error": "In our tests on over 100 crystals, our DFT code's and VASP's mean charges of an element differed by 0.01 e in the median, and by about 0.3 e at most, in perchlorates, where our DFT code's match a calculation with all the electrons."}, "notes": ["A Bader charge is not an oxidation state: in a salt it's usually smaller, and in an alloy it also counts how the atoms share the space.", "Our own script averages the atoms' charges, and gives any maximum of the density on a bond between two like atoms of a non-metal or metalloid to those atoms.", "Electrons between the atoms, as in an electride, count as an atom's unless the density has a maximum there.", "The values leave out spin–orbit coupling.", "The remaining notes are on the crystal's structure and ground state.", "r²SCAN+rVV10 puts Cu's and Ag's filled d levels too high, so such a compound's gap is typically 0.6 to 1.1 eV too narrow, and can close."], "structure": {"cell": {"a": 8.928, "b": 4.51, "c": 10.204, "beta": 124.06}, "sites": [["Ag", "2e", 0, 0.0196, 0.25], ["Au", "2b", 0.5, 0.5, 0], ["Te", "4g", 0.2036, 0.4686, 0.2046], ["Te", "4g", 0.3071, 0.0992, 0.0453]], "relaxed_in": "r²SCAN+rVV10", "starting_structure": "a measured one from the Crystallography Open Database"}, "values": {"mean_charges_e": {"Ag": 0.13, "Au": -0.26, "Te": 0.03}, "mean_basin_volumes_Å3": {"Ag": 21.5, "Au": 23.9, "Te": 31.2}}, "ground_state": {"method": "r²SCAN+rVV10", "program": "our DFT code", "energy_above_hull_meV_per_atom": 0, "magnetic_order": "none"}, "run_times": {"this_property": ["Our DFT code, r²SCAN+rVV10 single point with Bader charges (12 atoms, 270 k-points): 25 s on 16 vCPUs (AMD EPYC)."]}}